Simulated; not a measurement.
{"formula": "C7H6BrCl", "space_group": "Pna2_1", "property": "effective masses", "method": {"name": "r²SCAN+rVV10 without spin–orbit coupling or phonons, as the bare bands' conductivity masses, averaged over each edge's carriers at 300 K", "program": "The DFT code and BoltzTraP2 26.3.1", "known_error": "We have no test on crystals of molecules or on bands as narrow as its electrons', whose masses depend strongly on the functional, and whose real carriers often hop as small polarons."}, "notes": ["A carrier's mass is the harmonic mean over directions.", "The distance to the next band is the least at one k-point, among the states within 0.1 eV of the edge.", "Spin–orbit coupling splits a degenerate valence top, and can make the holes' density-of-states mass lighter.", "Values are capped at 50 mₑ. A heavier mass is only rough, and the interpolation's noise can make it far too light.", "Coordinates of k are in the reciprocal axes of the conventional cell.", "The remaining notes are on the crystal's structure and ground state.", "In a crystal of molecules, the gap in r²SCAN+rVV10 was typically 35 to 45% narrower than by G₀W₀ in our tests."], "values": {"electron_mass_mₑ": 5.3, "electron_masses_by_direction_mₑ": {"along a": 2.1, "along c": 12, "along b": "over 50"}, "electron_density_of_states_mass_mₑ": 7.7, "effective_density_of_conduction_states_at_300_K_per_cm3": 5.4e+20, "conduction_bottom_at": "Γ", "distance_to_the_next_conduction_band_eV": 0.0, "hole_mass_mₑ": 1.6, "hole_masses_by_direction_mₑ": {"along a": 0.95, "along c": 1.3, "along b": "over 50"}, "hole_density_of_states_mass_mₑ": 3.7, "effective_density_of_valence_states_at_300_K_per_cm3": 1.8e+20, "valence_top_at": "zone-boundary point k = (0, 0.5, 0.5)", "distance_to_the_next_valence_band_eV": 0.0}, "structure": {"cell": {"a": 9.464, "b": 17.8, "c": 4.261}, "sites": [["C", "4a", 0.052, 0.1136, 0], ["C", "4a", 0.0786, 0.6336, 0.0617], ["C", "4a", 0.1238, 0.5627, 0.9713], ["C", "4a", 0.1531, 0.698, 0.9829], ["C", "4a", 0.1791, 0.1205, 0.2024], ["C", "4a", 0.2253, 0.1909, 0.3028], ["C", "4a", 0.2452, 0.5566, 0.7902], ["H", "4a", 0.0345, 0.1633, 0.8572], ["H", "4a", 0.0547, 0.0637, 0.8523], ["H", "4a", 0.0651, 0.513, 0.0375], ["H", "4a", 0.117, 0.753, 0.0558], ["H", "4a", 0.1669, 0.2409, 0.2374], ["H", "4a", 0.2198, 0.0015, 0.2144], ["Br", "4a", 0.0932, 0.3577, 0.7893], ["Cl", "4a", 0.1093, 0.8961, 0.736]], "relaxed_in": "r²SCAN+rVV10", "starting_structure": "a measured one from the Crystallography Open Database"}, "ground_state": {"method": "r²SCAN+rVV10", "program": "dft", "energy_above_hull_meV_per_atom": 147, "magnetic_order": "none"}, "notes_on_the_results": {"notes": ["Electrons, whose edge lies at Γ: 2.13 mₑ along a, 11.6 along c and 75 along b, with a harmonic mean of 5.26. Their density-of-states mass, with all bands and valleys, is 7.69 mₑ. At the edge's own wavevector, the next band lies 0.01 eV higher. Among the states within 0.1 eV of the edge, that vertical distance falls to zero.", "Holes, whose edge lies at the zone-boundary point k = (0, 0.5, 0.5): 0.95 mₑ along a, 1.28 along c and 10000 along b, with a harmonic mean of 1.63. Their density-of-states mass, with all bands and valleys, is 3.66 mₑ. Two bands meet at the edge, to within 5 meV.", "The remaining notes are on the crystal's structure and ground state.", "Its volume ends 6% smaller than in the measured structure from which it began. The calculation leaves out thermal and zero-point expansion."]}, "run_times": {"this_property": ["r²SCAN+rVV10 single point with band energies, 7 runs (60 atoms, 16 k-points): from 11 s (bands at 1 k-point) to 2.0 min (bands at 320 k-points) on 16 vCPUs (AMD EPYC), summing to 6.4 min.", "BoltzTraP2, band interpolation and Boltzmann transport (60 atoms, 12 bands, 386 irreducible k-points): 10 s on 4 vCPUs (AMD EPYC).", "Together these used 1.7 vCPU-hours."]}}